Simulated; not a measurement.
{"formula": "Au6Ga2Al", "space_group": "P-62m", "property": "relaxed structure and formation energy", "method": {"name": "r²SCAN", "program": "dft", "known_error": "On alloys and other crystals with few anions or none in our tests, it missed measured formation enthalpies by 0.05 eV per atom and volumes by 1.5% on average. Its competing phases and elements may have used any of our builds. Put on one zero, their energies agreed within 0.13 meV per atom in nine of ten, but about one magnetic run in fifty ended in another state."}, "notes": ["DFT took every step of the relaxation. No distortion of lower symmetry was looked for, except any that an order of spins or orbitals brings, so the crystal may be unstable against one.", "The values with spin–orbit coupling rest on a further run, with no atom moved. All the others leave it out.", "The hull is built from a list of measured and predicted phases of these elements, in the same method. Most of those were relaxed by a learned potential and then loosely by DFT, which in a few left the potential's cell as it was.", "In our tests the cohesive energies of 22 transition metals missed by 0.4 eV per atom on average, and a compound carries its elements' errors in proportion.", "The states at the Fermi level are averaged over about 0.1 eV.", "A label such as Au1 counts that element's sites, in the structure's order.", "The formation energy is relative to fcc Au, α-Ga and fcc Al.", "Our list of phases has no other structure of this formula, so none was compared."], "caution": "Some of these results are doubtful; see the notes after them.", "structure": {"cell": {"a": 6.759, "c": 3.977}, "sites": [["Au", "3f", 0.2576, 0, 0], ["Au", "3g", 0.6027, 0, 0.5], ["Ga", "2c", "1/3", "2/3", 0], ["Al", "1b", 0, 0, 0.5]], "relaxed_in": "r²SCAN", "before_relaxation": {"source": "a calculated one from the Alexandria database", "space_group": "P-62m", "cell": {"a": 6.854, "c": 3.989}, "sites": [["Au", "3f", 0.2563, 0, 0], ["Au", "3g", 0.6018, 0, 0.5], ["Ga", "2c", "1/3", "2/3", 0], ["Al", "1b", 0, 0, 0.5]]}}, "values": {"formation_energy_eV_per_atom": -0.122, "energy_above_hull_meV_per_atom": 95, "cohesive_energy_eV_per_atom": 3.43, "band_gap_eV": 0.0, "states_at_fermi_level_per_eV_per_atom": 0.28, "unenhanced_sommerfeld_coefficient_mJ_per_K2_per_mol_of_atoms": 0.66, "density_g_per_cm3": 14.23, "volume_Å3_per_atom": 17.48, "magnetic_order": "none", "formation_energy_with_spin_orbit_eV_per_atom": -0.123, "band_gap_with_spin_orbit_eV": 0.0, "states_at_fermi_level_with_spin_orbit_per_eV_per_atom": 0.29, "dimensions_of_bonding": 3, "is_polar": false, "nearest_neighbours_Å": {"Au–Ga": 2.55, "Au–Al": 2.64}, "neighbours": {"Au1": "2 Ga at 2.55 Å, 2 Al at 2.64 Å and 8 Au (2 at 3.02, 2 at 3.06 and 4 at 3.09 Å) [distorted cuboctahedron]", "Au2": "1 Al at 2.68 Å, 4 Ga at 2.87 Å and 6 Au (2 at 3.06 and 4 at 3.09 Å)", "Ga": "9 Au (3 at 2.55 and 6 at 2.87 Å) [tricapped trigonal prism]", "Al": "9 Au (6 at 2.64 and 3 at 2.68 Å) [tricapped trigonal prism]"}, "shortest_distances_of_other_pairs_Å": {"Ga–Ga": 3.9, "Al–Al": 3.98}, "lowest_mixture_of_other_formulas": [{"formula": "Au3Ga2", "space_group": "Pnma", "share_of_atoms": 0.556, "formation_energy_eV_per_atom": -0.187, "structure_is_from": "Alexandria"}, {"formula": "Au8Al3", "space_group": "R-3c", "share_of_atoms": 0.306, "formation_energy_eV_per_atom": -0.274, "structure_is_from": "the Materials Project"}, {"formula": "Au4Al", "space_group": "P2_13", "share_of_atoms": 0.139, "formation_energy_eV_per_atom": -0.212, "structure_is_from": "the Materials Project"}], "energy_above_that_mixture_meV_per_atom": 95, "lower_form_from_a_second_start": {"space_group": "P-62m", "cell": {"a": 7.818, "c": 2.881}, "sites": [["Au", "3f", 0.2787, 0, 0], ["Au", "3g", 0.6102, 0, 0.5], ["Ga", "2c", "1/3", "2/3", 0], ["Al", "1b", 0, 0, 0.5]]}}, "notes_on_the_results": {"notes": ["Started from a learned potential's guess instead, DFT relaxes the crystal into another form, with space group P-62m and 16.94 Å³ per atom, which is 19 meV per atom lower, and which the energy above the hull doesn't count.", "Neighbours in that form: Au1 has 2 Al at 2.61 Å, 2 Ga at 2.84 Å and 8 Au (2 at 2.88, 2 at 2.97 and 4 at 3.08 Å) [anticuboctahedron]. Au2 has 4 Ga at 2.81 Å, 8 Au (2 at 2.88, 2 at 2.97 and 4 at 3.08 Å) and 1 Al at 3.05 Å. Ga has 9 Au (6 at 2.81 and 3 at 2.84 Å) and 2 Ga at 2.88 Å. Al has 9 Au (6 at 2.61 and 3 at 3.05 Å) and 2 Al at 2.88 Å.", "The other values and the later notes are of the crystal, and not of that form.", "No lower state came from starting with parallel spins."]}, "run_times": {"relaxation_and_ground_state": ["The learned potential PET-MAD, first guess at the structure, which DFT may not use (9 atoms): 11 s on 4 vCPUs (AMD EPYC).", "r²SCAN single point, 10 runs (9 atoms): from 11 s (243 k-points, light settings) to 35 s (832 k-points) on 4 vCPUs (Intel Xeon), summing to 3.4 min.", "r²SCAN relaxation, 4 runs (9 atoms): from 15 s (112 k-points, 5 steps) to 40 s (325 k-points, 7 steps) on 4 vCPUs (Intel Xeon), summing to 2.1 min.", "r²SCAN relaxation (9 atoms, 832 k-points, 5 steps): 37 s on 16 vCPUs (Intel Xeon).", "r²SCAN single point with band energies (9 atoms, 360 k-points, bands at 144 k-points): 22 s on 16 vCPUs (Intel Xeon).", "r²SCAN single point with density of states (9 atoms, 200 k-points, 1,600-point k-mesh for the density of states): 37 s on 4 vCPUs (Intel Xeon).", "r²SCAN+SOC single point with density of states (9 atoms, 200 k-points, 1,600-point k-mesh for the density of states): 51 s on 16 vCPUs (Intel Xeon).", "Together these used 55 vCPU-minutes."]}}